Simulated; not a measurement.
{"formula": "Li6Sr3Nb2O11", "space_group": "Pmma", "property": "refractive index and optical absorption", "method": {"name": "r²SCAN by independent particles, moved to HSE06's gap, without excitons, local fields, phonons or spin–orbit coupling", "program": "dft", "known_error": "In our tests on 54 crystals with direct gaps over 1.2 eV, it missed the refractive index measured below the gap by 3% on average, while Abbe numbers were about a quarter too high, and absorption near the edge was often only half the measured."}, "notes": ["The onsets share the error of HSE06's gap. In our tests on 35 oxides of early transition metals to which it gave over 4 eV, HSE06's gap was always wider than the measured one, mostly an edge of absorption, by 1.0 eV on average.", "The remaining notes are on the crystal's structure and ground state.", "In a wide-gap oxide of Ti, V, Nb, Ta, Mo or W, the gap in r²SCAN is typically 0 to 15% below the measured edge of absorption, by our tests."], "structure": {"cell": {"a": 10.56, "b": 8.325, "c": 5.815}, "sites": [["Li", "4g", 0, 0.3557, 0], ["Li", "4k", 0.25, 0.1459, 0.1498], ["Li", "4k", 0.25, 0.3153, 0.7808], ["Sr", "2e", 0.25, 0, 0.6176], ["Sr", "4h", 0, 0.2635, 0.5], ["Nb", "2a", 0, 0, 0], ["Nb", "2f", 0.25, 0.5, 0.2615], ["O", "2f", 0.25, 0.5, 0.9427], ["O", "4i", 0.1069, 0, 0.2815], ["O", "4j", 0.0604, 0.5, 0.2509], ["O", "4k", 0.25, 0.3012, 0.43], ["O", "8l", 0.1108, 0.1743, 0.8684]], "relaxed_in": "r²SCAN", "starting_structure": "a measured one from the Crystallography Open Database"}, "values": {"refractive_index_at_long_wavelengths": 1.9, "electronic_permittivity": 3.6, "refractive_index_at_589_nm": 1.93, "refractive_index_at_589_nm_by_polarisation": {"along a": 1.94, "along b": 1.91, "along c": 1.95}, "birefringence_at_long_wavelengths": 0.03, "birefringence_at_589_nm": 0.033, "abbe_number": 36, "onset_of_direct_absorption_at_1_per_μm_eV": 5.53, "onset_above_band_gap_eV": 0.33, "onset_of_direct_absorption_at_10_per_μm_eV": 5.77, "direct_absorption_at_589_nm_per_μm": 0, "efficiency_of_an_ideal_solar_cell_0.5_μm_thick_by_direct_absorption_percent": 0.0}, "ground_state": {"method": "r²SCAN", "program": "dft", "energy_above_hull_meV_per_atom": 0, "magnetic_order": "none"}, "notes_on_the_results": {"notes": ["Every transition is moved up by 1.10 eV, which makes the least direct gap 5.28 eV, as in HSE06. The band gap in HSE06 is 5.20 eV, and without phonons nothing is absorbed between the two.", "The transition across r²SCAN's least direct gap, at Γ, is weak: its Kane energy 2|p|²/m is 0.06 eV, as a mean over polarisations (0.18 along a, 0.00 along b and 0.00 along c). The first transition at that point whose mean Kane energy is 1 eV or more lies 0.97 eV higher.", "The polarisations' onsets lie close together: their spread, from where one reaches 1 per μm to where all do, is 0.06 eV.", "Up to 12 eV, the mean ε₂, smoothed by 0.1 eV, has peaks of 4.8 at 6.6 eV and 5.3 at 10.3 eV."]}, "run_times": {"this_property": ["HSE06 single point with band energies (44 atoms, 18 k-points, bands at 6 k-points): 51 s on 16 vCPUs (AMD EPYC).", "r²SCAN single point with independent-particle optics (44 atoms, 36 k-points, 167 empty bands, k·p interpolation between the k-points): 16 min on 4 vCPUs (AMD EPYC).", "r²SCAN single point with independent-particle optics (44 atoms, 36 k-points, 1 k-point for the optics, 121 empty bands): 26 s on 16 vCPUs (AMD EPYC).", "Together these used 83 vCPU-minutes."]}}